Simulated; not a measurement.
{"formula": "C10H14B2CdCl4N2O4", "space_group": "P-1", "property": "Seebeck coefficient against doping and temperature", "of": {"carriers": "holes"}, "method": {"name": "Boltzmann equation at a constant relaxation time, on r²SCAN's bands with spin–orbit coupling and without rVV10", "program": "The DFT code and BoltzTraP2 26.3.1", "known_error": "In our only tests with gaps over 1 eV in r²SCAN, on three oxides and TiCoSb, whose gaps reach 2.2 eV, it fell short of all 14 measured coefficients, typically by a third. Our checks add no k-points between the lines that a note describes, so a value can occasionally be off by several times what they show, above all where many bands cross near an edge, as in a supercell."}, "notes": ["Each mass is that of one parabolic band with as many holes and the same conductivity or Seebeck coefficient.", "While one sign of carrier conducts, the coefficient depends on how the relaxation time changes with energy, and not on its length. The second set of values has scattering in proportion to the density of states, which in doped crystals missed measurements by more, nearly always falling short, and sometimes had the wrong sign.", "The highest power factor is sought among the dopings of 10¹⁷ to 10²¹ per cm³ that give the coefficient the carriers' own sign, and leave the Fermi level within 0.5 eV of the gap.", "Doping only moves the Fermi level in the static crystal's bands, which is crude at 10²¹ per cm³. Phonon drag and polarons are left out, and whether the crystal can be so doped or so heated isn't calculated.", "The remaining notes are on the crystal's structure and ground state.", "The gap in r²SCAN+rVV10 is typically 20 to 30% too narrow, by our tests."], "caution": "Some of these results are doubtful; see the notes after them.", "structure": {"cell": {"a": 3.756, "b": 7.839, "c": 14.106, "alpha": 84.73, "beta": 81.66, "gamma": 79.11}, "sites": [["N", "2i", 0.4742, 0.3855, 0.7794], ["H", "2i", 0.0525, 0.0433, 0.3113], ["H", "2i", 0.1099, 0.1098, 0.5451], ["H", "2i", 0.3062, 0.5107, 0.4519], ["H", "2i", 0.3257, 0.2248, 0.2034], ["H", "2i", 0.399, 0.2821, 0.8232], ["H", "2i", 0.4707, 0.5243, 0.897], ["H", "2i", 0.5124, 0.7512, 0.3394], ["Cd", "1a", 0, 0, 0], ["B", "2i", 0.1851, 0.1916, 0.409], ["C", "2i", 0.3037, 0.345, 0.3378], ["C", "2i", 0.3574, 0.4962, 0.3755], ["C", "2i", 0.3621, 0.3369, 0.2381], ["C", "2i", 0.4678, 0.6306, 0.3156], ["C", "2i", 0.4767, 0.4737, 0.1805], ["O", "2i", 0.0696, 0.0523, 0.3799], ["O", "2i", 0.198, 0.2047, 0.5034], ["Cl", "2i", 0.0953, 0.0449, 0.8088], ["Cl", "2i", 0.3858, 0.2373, 0.0027]], "relaxed_in": "r²SCAN+rVV10", "starting_structure": "a measured one from the Crystallography Open Database"}, "values": {"net_doping_per_cm3": [1e+18, 1e+19, 1e+20, 1e+21], "seebeck_coefficient_microvolt_per_K": {"300 K": [708, 510, 311, 114], "600 K": [751, 552, 353, 149], "900 K": [769, 571, 372, 168]}, "seebeck_coefficient_with_scattering_by_density_of_states_microvolt_per_K": {"300 K": [717, 519, 321, 122], "600 K": [758, 560, 361, 155], "900 K": [770, 572, 372, 166]}, "seebeck_coefficient_by_axis_microvolt_per_K": {"best conducting": {"300 K": [710, 512, 313, 115], "600 K": [752, 554, 354, 150], "900 K": [769, 571, 372, 167]}, "second": {"300 K": [638, 440, 239, 32], "600 K": [695, 497, 298, 112], "900 K": [779, 581, 385, 217]}, "third": {"300 K": [null, null, null, null], "600 K": [null, null, null, null], "900 K": [null, null, null, null]}}, "conductivity_over_relaxation_time_1e18_per_ohm_m_s": {"300 K": [0.0095, 0.095, 0.95, 9.2], "600 K": [0.0088, 0.088, 0.88, 8.4], "900 K": [0.0075, 0.075, 0.75, 7.0]}, "conductivity_over_relaxation_time_by_axis_1e18_per_ohm_m_s": {"best conducting": {"300 K": [0.028, 0.28, 2.8, 27], "600 K": [0.026, 0.26, 2.6, 25], "900 K": [0.022, 0.22, 2.2, 21]}, "second": {"300 K": [0.001, 0.01, 0.096, 0.49], "600 K": [0.00055, 0.0054, 0.052, 0.36], "900 K": [0.00041, 0.0041, 0.04, 0.34]}, "third": {"300 K": [null, null, null, null], "600 K": [null, null, null, null], "900 K": [null, null, null, null]}}, "fermi_level_below_the_valence_band_top_eV": {"300 K": [-0.16, -0.1, -0.04, 0.05], "600 K": [-0.36, -0.24, -0.12, 0.03], "900 K": [-0.57, -0.39, -0.21, -0.01]}, "conductivity_mass_in_electron_masses": {"300 K": [3.0, 3.0, 3.0, 3.1], "600 K": [3.2, 3.2, 3.2, 3.4], "900 K": [3.7, 3.7, 3.8, 4.1]}, "seebeck_mass_in_electron_masses": {"300 K": [5.3, 5.3, 5.2, 4.2], "600 K": [3.7, 3.7, 3.6, 3.0], "900 K": [2.8, 2.8, 2.8, 2.4]}, "highest_power_factor_over_relaxation_time_1e10_W_per_m_K2_s": {"300 K": 14, "600 K": 20, "900 K": 20}, "doping_at_that_power_factor_per_cm3": {"300 K": 5e+20, "600 K": 7e+20, "900 K": 7e+20}, "seebeck_coefficient_at_that_power_factor_microvolt_per_K": {"300 K": 175, "600 K": 188, "900 K": 196}, "gap_of_these_bands_eV": 2.64}, "ground_state": {"method": "r²SCAN+rVV10", "program": "dft", "energy_above_hull_meV_per_atom": 184, "magnetic_order": "none"}, "notes_on_the_results": {"notes": ["The bands have a gap of 2.64 eV, against a gap of 2.64 eV without spin–orbit coupling.", "The sums count the calculated bands' states within 1.2 eV of the band edges, with BoltzTraP2's limit on the Fermi function's argument (fd._FD_XMAX) set to 60. For the second set, our script finds the mean squared velocity at each energy in bins of 0.005 meV, on up to eight randomly shifted k-meshes.", "BoltzTraP2 interpolated the bands from 747 k-points that symmetry leaves distinct, and misses further points near the edges by about 1 meV. The crystal's lattice planes lie up to 13.9 Å apart, so each k-point near a band edge was put on a line of 16 across the zone, at right angles to those planes. As a check, the sums were repeated with lines of half as many, and with a Fourier series that is smoother from one line to the next, each time with other random shifts. That changes the given tables of Seebeck coefficients and conductivities by 4% or less, with a coefficient's size taken as at least 86 μV/K and at most 500. Any that it changes by over 5%, or doesn't give, is null, as is an axis's coefficient wherever its conductivity is. So is any mass or power factor that rests on one, or itself changes by over 10%, or whose best doping isn't settled.", "The values without an axis are for grains of all orientations side by side. In so low a symmetry the axes are the conductivity's principal ones, which are found anew at each doping and temperature. It can conduct under 5% as well along the second and along the third as it does at best, so the coefficient there is of little use."]}, "run_times": {"this_property": ["r²SCAN single point, 2 runs (37 atoms): 8 s (24 k-points) and 15 s (108 k-points) on 16 vCPUs (AMD EPYC).", "r²SCAN single point with band energies, 3 runs (37 atoms, 24 k-points): from 8 s (bands at 15 k-points) to 13 s (bands at 94 k-points) on 16 vCPUs (AMD EPYC), summing to 30 s.", "r²SCAN+SOC single point with band energies, 2 runs (37 atoms, 24 k-points): 78 s (bands at 55 k-points) and 78 s (bands at 128 k-points) on 16 vCPUs (Intel Xeon).", "r²SCAN+SOC single point with band energies, 3 runs (37 atoms, 24 k-points): from 2.0 min to 2.5 min (both of those: bands at 203 k-points) on 16 vCPUs (Intel Xeon), summing to 6.6 min.", "BoltzTraP2, band interpolation and Boltzmann transport, 3 runs (37 atoms, 12 bands): from 13 s (375 irreducible k-points) to 38 s (747 irreducible k-points) on 4 vCPUs (AMD EPYC), summing to 85 s.", "Together these used 2.8 vCPU-hours."]}}